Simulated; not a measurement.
{"material": "A free film of polar orthorhombic (Pca2₁) ZrO2 with (001) faces, 6 layers of cations thick, at -3% biaxial strain, bare", "series": ["A free film of polar orthorhombic (Pca2₁) ZrO2 with (001) faces, 6 layers of cations thick, bare. What changes is the strain.", "A free film of a compound in the phase polar orthorhombic (Pca2₁) with (001) faces, 6 layers of cations thick, at -3% biaxial strain, bare. What changes is the compound.", "A free film of ZrO2 with faces that come from the fluorite cube's {100}, 6 layers of cations thick, at -3% biaxial strain, bare. What changes is the phase and its face.", "A free film of polar orthorhombic (Pca2₁) ZrO2 with (001) faces, 6 layers of cations thick, at -3% biaxial strain. What changes is what cancels the polarisation's bound charge."], "method": "Plane-wave PAW DFT in VASP 6.6.1, with static nuclei and a 600 eV cutoff, on a neutral periodic film of Zr12O24 with 14 Å of vacuum and a dipole correction. It was cut from the crystal's r²SCAN+rVV10 structure (indexed on a cell of 5.273, 5.062 and 5.085 Å at 90.0°, 90.0° and 90.0°), with a face of 4.910 × 5.115 Å at 90.0°. Energies are on a 2×2 k-mesh that is shifted off Γ. Levels are on a 2×2 one with Γ, which can miss a band's edge, and so are HSE06's energies, as differences from r²SCAN+rVV10's. One-shot HSE06 is HSE06's energy and levels on r²SCAN+rVV10's orbitals, without self-consistency. There is no vibrational energy, substrate or electrode. The learned potential PET-MAD, with an electrostatic term of ours, relaxed 395 arrangements of a face on 1 cut between the layers of cations, with the inside held, and then 41 whole films. It also relaxed 10 starts made from the forms that like films take at another thickness or strain, in a smaller cell or in a like compound. With steps from PET-MAD, r²SCAN+rVV10 relaxed 5 structures, and this is the lowest. The others ended +0.00, +0.05, +2.84 and +2.84 eV from it. One that only DFT keeps may have little or no barrier against leaving its phase. No larger cell was searched, and no other phase unless this film or a like one fell into it. Every atom was free, with no symmetry. The other functionals' values are single points on that structure and on its crystal's. By our own marks, a film keeps its phase if at most a twentieth of its middle layers' bonds break, as few are new, and as vectors they lie within 0.35 Å of the crystal's on average. A bond that moves by over 1.2 Å counts as broken.", "known_errors": ["r²SCAN+rVV10's bare surface energies, as means over Wulff shapes, against 17 measured on oxides, nearly all by calorimetry on powders: 28% off on average (our mark is 25%), and 7 are too large in size; the changes between them are 79% off (mark 50%), and 37 of 49 go the right way. This missed our marks. The measurements disagree too: monoclinic ZrO2 has 3.45 J/m² by its heat of solution (Radha et al., 2009), and 1.93 by that of adsorbing water (Drazin and Castro, 2015).", "r²SCAN+rVV10's shifts of the outer atoms, against 18 from diffraction on TiO2, Al2O3, MgO and ZnO: 64% off on average (our mark is 40%), and 12 are too large in size; 16 of 18 have the right sign. This missed our marks.", "The crystals' ionisation energies in HSE06, one-shot or self-consistent, against 9 from photoemission on oxides and GaN: 7% off on average (our mark is 10%), and 3 are too large in size; the changes between them are 71% off (mark 50%), and 24 of 27 go the right way. This missed our marks.", "A search with twice the effort, from another seed, found a lower form, by over 0.02 J/m², in 0 of 40 bare films that keep their phase. The largest gain was 0.00 J/m², or 0% of their mean surface energy.", "The records give the forms so found, but a film with no such start may have missed as much.", "In PBEsol, Quantum ESPRESSO's energies for each area differ from VASP's by 1.1% on average, in 82 of our bare films.", "On average over the 319 of our bare ZrO2 films that had both, one-shot HSE06 differs from self-consistent HSE06 by 0.2% in the energy for each area, +0.05 eV (+0.6%) in the ionisation energy and +0.12 eV (+2.4%) in the gap."], "doubts": ["Some of these results are doubtful; see the notes after them."], "thickness_at_the_crystal's_density_nm": 1.56, "r²SCAN+rVV10_phase": "Of the 42 bonds that its middle has as cut, it has broken 3, and it has made 4 new. As vectors they lie 0.66 Å from the crystal's. The coordination there is 6.2. So it has left its phase, as it was cut. Of the compound's crystals that we calculated, each turned and strained to fit, the nearest to its middle is tetragonal (P4₂/nmc), with the atoms a root-mean-square 0.03 Å off, and the next is cubic P-43m (the rhombohedral R3m phase before any strain), at 0.19 Å.", "energies": {"about": "The film's energy over that of its crystal under the same strain, for the area of its two faces, so it's their mean.", "excess_energy_J_per_m2": {"r²SCAN+rVV10": 1.553, "r²SCAN": 1.27, "PBEsol": 1.289, "LDA": 1.639, "one-shot HSE06": 1.202, "HSE06": 1.2, "spread_as_percent_of_the_main_value": 28}, "the_compound's_usual_phase": "monoclinic (P2₁/c)", "the_film's_energy_over_that_phase's_crystal_meV_per_cation": {"r²SCAN+rVV10": 534.2, "r²SCAN": 487.9, "PBEsol": 463.2, "LDA": 502.9, "one-shot HSE06": 461.2, "HSE06": 461.2}, "its_own_crystal's_part_of_that_meV_per_cation": {"r²SCAN+rVV10": 128.3, "r²SCAN": 156.0, "PBEsol": 126.6, "LDA": 74.6, "one-shot HSE06": 147.2, "HSE06": 147.8}}, "r²SCAN+rVV10_stress": {"about": "The film's stress beyond its crystal's, as the mean of its two faces. It's positive where a face would shrink, and x is along the cell's first axis.", "excess_stress_N_per_m": {"xx": 2.99, "yy": 12.7, "xy": 5.85}, "the_crystal's_own_GPa": {"xx": -14.49, "yy": -15.93, "xy": -0.03}}, "r²SCAN+rVV10_polarisation": {"the_crystal's_bound_charge_by_formal_charges": "0.97 e on each face of the cell (62 μC/cm²), positive on the bottom"}, "levels_eV": {"the_top's_vacuum_over_the_bottom's": {"r²SCAN+rVV10": 0.0, "r²SCAN": 0.0, "PBEsol": 0.0, "LDA": 0.0, "HSE06": 0.0}, "about_the_edges": "Against the vacuum beside each face. The film's own edges are its last filled and first empty levels, wherever in the film they lie.", "the_film's_own_edges": {"r²SCAN+rVV10": {"top": {"ionisation_energy": 7.78, "electron_affinity": 3.71}, "bottom": {"ionisation_energy": 7.78, "electron_affinity": 3.71}, "gap": 4.07}, "one-shot HSE06": {"top": {"ionisation_energy": 8.56, "electron_affinity": 3.27}, "bottom": {"ionisation_energy": 8.56, "electron_affinity": 3.27}, "gap": 5.29}, "HSE06": {"top": {"ionisation_energy": 8.52, "electron_affinity": 3.35}, "bottom": {"ionisation_energy": 8.52, "electron_affinity": 3.35}, "gap": 5.17}}}, "r²SCAN+rVV10_structure": {"about": "Coordinations are Hoppe's effective ones, with their weighted bond lengths. An anion's charge is Bader's, with its hydrogens'. A face's anions are those down to 1.2 Å under its outer layer of cations.", "space_group_within_0.05_A": "P-1", "its_cut_leaves_two_like_faces": false, "the_crystal": {"coordination": 6.8, "bond_A": 2.123, "bader_charge_e": 2.67, "anions": ["4 O on 3 cations at 2.10 Å, -1.33 e", "4 O on 4 cations at 2.16 Å, -1.34 e"]}, "layers_of_cations_from_the_top": {"coordination": [4.6, 5.8, 6.2, 6.2, 5.8, 4.6], "bond_A": [2.042, 2.104, 2.123, 2.123, 2.103, 2.042], "bader_charge_e": [2.6, 2.66, 2.67, 2.67, 2.66, 2.6]}, "spacings_between_them_A": [2.671, 2.647, 2.639, 2.648, 2.671], "their_changes_from_the_crystal's_percent": [2.9, 2.0, 1.6, 2.0, 2.9], "each_face's_anions_and_any_foreign_ones_inside": {"top": ["2 O on 2 cations at 2.02 Å, -1.26 e", "2 O on 4 cations at 2.24 Å, -1.33 e"], "bottom": ["2 O on 2 cations at 2.02 Å, -1.26 e", "2 O on 4 cations at 2.24 Å, -1.33 e"]}, "cell_A": [[4.91, 0.0, 0.0], [0.0, 5.115, 0.0], [0.0, 0.0, 29.2]], "fractional_positions": {"O": "0.5143 0.7476 0.7602; 0.0143 0.2476 0.7602; 0.0140 0.7473 0.6945; 0.5140 0.2473 0.6945; 0.5139 0.7473 0.6698; 0.0139 0.2473 0.6698; 0.5134 0.2479 0.6012; 0.0134 0.7479 0.6012; 0.5132 0.7481 0.5801; 0.0132 0.2481 0.5801; 0.5112 0.2482 0.5101; 0.0112 0.7481 0.5101; 0.0107 0.2481 0.4900; 0.5107 0.7482 0.4900; 0.5077 0.2488 0.4199; 0.0076 0.7489 0.4199; 0.0070 0.2492 0.3989; 0.5069 0.7491 0.3989; 0.5036 0.2485 0.3303; 0.0035 0.7485 0.3302; 0.0032 0.2481 0.3055; 0.5031 0.7481 0.3055; 0.5029 0.2483 0.2398; 0.0029 0.7483 0.2398", "Zr": "0.2644 0.4977 0.7273; 0.7644 0.9977 0.7273; 0.2641 0.9974 0.6359; 0.7641 0.4974 0.6359; 0.2624 0.4991 0.5452; 0.7624 0.9991 0.5452; 0.7596 0.4969 0.4548; 0.2596 0.9969 0.4548; 0.7555 0.0006 0.3642; 0.2555 0.5006 0.3641; 0.7530 0.4981 0.2727; 0.2530 0.9981 0.2727"}}, "notes_on_the_results": {"doubts": ["This film has left the phase that it was cut from, so its values are those of what it became, and its energy for each area isn't that phase's surface energy. "]}, "run_times": ["a crystal's r²SCAN+rVV10 relaxation in VASP, with steps from PET-MAD, 10 runs (12 to 24 atoms): 274 to 1,537 s each on 16 vCPUs (AMD EPYC, Intel Xeon).", "a crystal's r²SCAN+rVV10 relaxation in VASP, with steps from PET-MAD, 3 runs (12 atoms): 330 to 488 s each on 8 vCPUs (AMD EPYC, Intel Xeon).", "a search of the faces with the learned potential PET-MAD, 2 runs (36 atoms): 221 to 258 s each on 16 vCPUs (Intel Xeon).", "a film's r²SCAN+rVV10 relaxation in VASP, with steps from PET-MAD, 10 runs (36 atoms): 478 to 2,233 s each on 16 vCPUs (AMD EPYC, Intel Xeon).", "relaxations with the learned potential PET-MAD, 2 runs (36 atoms): 57 to 117 s each on 8 vCPUs (AMD EPYC).", "a film's single points in VASP, in r²SCAN+rVV10, r²SCAN, PBEsol and the LDA, with Bader's charges by critic2 (36 atoms): 657 s on 16 vCPUs (Intel Xeon).", "a film's one-shot HSE06 single point in VASP, after one in r²SCAN+rVV10 (36 atoms): 457 s on 16 vCPUs (AMD EPYC).", "a film's HSE06 single point in VASP, after one in r²SCAN+rVV10 (36 atoms): 2,471 s on 32 vCPUs (AMD EPYC).", "a crystal's single points in VASP, in r²SCAN+rVV10, r²SCAN, PBEsol and the LDA, with Bader's charges by critic2, 2 runs (12 atoms): 194 to 222 s each on 8 vCPUs (AMD EPYC, Intel Xeon).", "a crystal's one-shot HSE06 single point in VASP, after one in r²SCAN+rVV10, 4 runs (12 atoms): 120 to 197 s each on 8 vCPUs (AMD EPYC, Intel Xeon).", "a crystal's HSE06 single point in VASP, after one in r²SCAN+rVV10, 2 runs (12 atoms): 718 to 755 s each on 16 vCPUs (AMD EPYC).", "a crystal's single points in VASP, in r²SCAN+rVV10, r²SCAN, PBEsol and the LDA, with Bader's charges by critic2, 2 runs (12 atoms): 179 to 240 s each on 16 vCPUs (AMD EPYC).", "a crystal's HSE06 single point in VASP, after one in r²SCAN+rVV10, 2 runs (12 atoms): 1,148 to 1,197 s each on 32 vCPUs (AMD EPYC)."]}